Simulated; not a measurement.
{"formula": "YZrRh", "space_group": "Pmmn", "property": "plasma frequency and Fermi velocity", "method": {"name": "r²SCAN", "program": "The DFT code and BoltzTraP2 26.3.1", "known_error": "In our tests on 28 metals, its plasma frequencies missed the measured ones by 13% in the median and were mostly too high, most of all in the magnets Fe and FeSn, at 1.7 and 2.6 times the measured."}, "notes": ["BoltzTraP2 interpolated the bands from 665 irreducible k-points. The sums over the Fermi surface are at 300 K, without spin–orbit coupling. The plasma frequency is Drude's, unscreened. All electrons are taken to have one mean free path λ, which isn't calculated. Correlations that make electrons heavier are left out."], "caution": "The crystal's structure or ground state is in some doubt; see the notes after the results.", "structure": {"origin_choice": 2, "cell": {"a": 3.602, "b": 4.867, "c": 7.648}, "sites": [["Y", "2a", 0.25, 0.25, 0.143], ["Zr", "2b", 0.25, 0.75, 0.4684], ["Rh", "2a", 0.25, 0.25, 0.7755]], "relaxed_in": "r²SCAN", "starting_structure": "a calculated one from the Alexandria database"}, "values": {"plasma_frequency_eV": 3.44, "rms_fermi_velocity_1e5_m_per_s": 3.69, "resistivity_times_mean_free_path_1e-16_ohm_m2": 16.7, "lowest_plasma_frequency_eV": 1.64, "highest_plasma_frequency_eV": 4.17, "resistivity_times_mean_free_path_along_best_axis_1e-16_ohm_m2": 12.3, "resistivity_times_mean_free_path_along_worst_axis_1e-16_ohm_m2": 55.0}, "ground_state": {"method": "r²SCAN", "program": "dft", "energy_above_hull_meV_per_atom": 85, "magnetic_order": "none"}, "notes_on_the_results": {"notes": ["The plasma frequency is 4.17 eV along a, 3.92 along b and 1.64 along c, with a root mean square of 3.44. On their own k-mesh, these sums have 0.74 states per eV and atom at the Fermi level.", "The resistivity times λ is 12.3 × 10⁻¹⁶ Ω m² along b, 12.5 along a and 55.0 along c, with a harmonic mean of 16.7.", "The remaining notes are on the crystal's structure and ground state.", "The crystal lies 85 meV per atom above another structure of this formula, one built by analogy with a form of YRhGe, in space group Pnma."]}, "run_times": {"this_property": ["r²SCAN single point with band energies (6 atoms, 336 k-points, bands at 108 k-points): 17 s on 4 vCPUs (Intel Xeon).", "r²SCAN single point with band energies, 4 runs (6 atoms, 336 k-points): from 7 s (bands at 264 k-points) to 11 s (bands at 320 k-points) on 16 vCPUs (Intel Xeon), summing to 37 s.", "BoltzTraP2, band interpolation and Boltzmann transport, 3 runs (6 atoms, 5 bands): from 4 s (108 irreducible k-points) to 6 s (665 irreducible k-points) on 4 vCPUs (AMD EPYC), summing to 14 s.", "Together these used 12 vCPU-minutes."]}}